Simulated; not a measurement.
{"formula": "BaCaMnSe3", "space_group": "Cmcm", "property": "band gap", "method": {"name": "HSE06, without phonons or spin–orbit coupling", "program": "dft", "known_error": "In our tests on eight chalcogenides of divalent manganese, HSE06 missed the measured gap by 0.3 eV on average, and was about 1 eV too narrow in the one oxide."}, "notes": ["Whether the gap is direct is judged in the zone of the magnetic cell, which is twice as large as the crystal's primitive cell and folds its bands.", "Excitations within a partly filled d shell can absorb light far below this gap.", "The remaining notes are on the crystal's structure and ground state.", "r²SCAN+rVV10 can choose the wrong magnetic order, or give one to a crystal that really has none."], "values": {"band_gap_eV": 2.59, "gap_type": "indirect", "least_direct_gap_eV": 2.73}, "structure": {"cell": {"a": 4.281, "b": 14.117, "c": 10.916}, "sites": [["Ba", "4c", 0, 0.2519, 0.25], ["Ca", "4a", 0, 0, 0], ["Mn", "4c", 0, 0.5313, 0.25], ["Se", "4c", 0, 0.9307, 0.25], ["Se", "8f", 0, 0.3635, 0.5675]], "relaxed_in": "r²SCAN+rVV10", "starting_structure": "a calculated one from the Open Quantum Materials Database"}, "ground_state": {"method": "r²SCAN+rVV10", "program": "dft", "energy_above_hull_meV_per_atom": 24, "band_gap_eV": 1.88, "magnetic_order": "antiferromagnetic"}, "run_times": {"this_property": ["HSE06 single point with band energies (24 atoms, 12 k-points, bands at 9 k-points, spin-polarised): 1.9 min on 32 vCPUs (AMD EPYC)."]}}